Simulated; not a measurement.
{"formula": "Sr2Ni2In", "space_group": "Cmmm", "property": "Bader charges", "method": {"name": "r²SCAN, with Bader's analysis of the density", "program": "our DFT code", "known_error": "In our tests on over 100 crystals, our DFT code's and VASP's mean charges of an element differed by 0.01 e in the median, and by about 0.3 e at most, in perchlorates, where our DFT code's match a calculation with all the electrons."}, "notes": ["A Bader charge is not an oxidation state: in a salt it's usually smaller, and in an alloy it also counts how the atoms share the space.", "Our own script averages the atoms' charges, and gives any maximum of the density on a bond between two like atoms of a non-metal or metalloid to those atoms.", "Electrons between the atoms, as in an electride, count as an atom's unless the density has a maximum there."], "caution": "The crystal's structure or ground state is in some doubt; see the notes after the results.", "structure": {"cell": {"a": 4.036, "b": 13.672, "c": 4.417}, "sites": [["Sr", "4i", 0, 0.1349, 0], ["Ni", "4j", 0, 0.294, 0.5], ["In", "2c", 0.5, 0, 0.5]], "relaxed_in": "r²SCAN", "starting_structure": "a calculated one from the Alexandria database"}, "values": {"mean_charges_e": {"Sr": 1.26, "Ni": -0.82, "In": -0.87}, "mean_basin_volumes_Å3": {"Sr": 20.0, "Ni": 22.0, "In": 37.8}}, "ground_state": {"method": "r²SCAN", "program": "our DFT code", "energy_above_hull_meV_per_atom": 122, "magnetic_order": "ferromagnetic", "kind_of_order_is_decided_in_this_method": false}, "notes_on_the_results": {"notes": ["The remaining notes are on the crystal's structure and ground state.", "Another structure of this formula, one built by analogy with a form of Sr₂Pd₂In, in space group C2/c, lies 29 meV per atom below the crystal.", "The magnetic order is undecided, since the lowest states are too close to rank with confidence. DFT often gives a metal weak moments that the real one lacks, so this one's may not be real."]}, "run_times": {"this_property": ["Our DFT code, r²SCAN single point with Bader charges (5 atoms, 768 k-points, spin-polarised): 2.2 min on 4 vCPUs (Intel Xeon)."]}}